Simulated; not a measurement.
{"formula": "AuSc4Se3", "space_group": "P2/c", "property": "plasma frequency and Fermi velocity", "method": {"name": "r²SCAN", "program": "The DFT code and BoltzTraP2 26.3.1", "known_error": "In our tests on 28 metals, its plasma frequencies missed the measured ones by 13% in the median and were mostly too high, most of all in the magnets Fe and FeSn, at 1.7 and 2.6 times the measured."}, "notes": ["BoltzTraP2 interpolated the bands from 3758 irreducible k-points. The sums over the Fermi surface are at 300 K, without spin–orbit coupling. The plasma frequency is Drude's, unscreened. All electrons are taken to have one mean free path λ, which isn't calculated. Correlations that make electrons heavier are left out."], "structure": {"cell": {"a": 6.851, "b": 7.782, "c": 6.617, "beta": 109.24}, "sites": [["Au", "2e", 0, 0.118, 0.25], ["Sc", "4g", 0.2432, 0.3672, 0.4956], ["Sc", "4g", 0.2504, 0.1265, 0.0011], ["Se", "2e", 0, 0.6215, 0.25], ["Se", "2f", 0.5, 0.3823, 0.25], ["Se", "2f", 0.5, 0.8727, 0.25]], "relaxed_in": "r²SCAN", "starting_structure": "a calculated one from the Alexandria database"}, "values": {"plasma_frequency_eV": 1.91, "rms_fermi_velocity_1e5_m_per_s": 2.32, "resistivity_times_mean_free_path_1e-16_ohm_m2": 34.2, "lowest_plasma_frequency_eV": 1.73, "highest_plasma_frequency_eV": 2.21, "resistivity_times_mean_free_path_along_best_axis_1e-16_ohm_m2": 27.0, "resistivity_times_mean_free_path_along_worst_axis_1e-16_ohm_m2": 40.5}, "ground_state": {"method": "r²SCAN", "program": "dft", "energy_above_hull_meV_per_atom": 38, "magnetic_order": "none"}, "notes_on_the_results": {"notes": ["The plasma frequency is 2.21 eV at 19° from a, 1.75 along b and 1.73 at 19° from the normal to the ab plane, with a root mean square of 1.91. On their own k-mesh, these sums have 0.54 states per eV and atom at the Fermi level.", "The resistivity times λ is 27.0 × 10⁻¹⁶ Ω m² at 17° from a, 38.6 along b and 40.5 at 17° from the normal to the ab plane, with a harmonic mean of 34.2."]}, "run_times": {"this_property": ["r²SCAN single point with band energies, 11 runs (16 atoms, 144 k-points): from 19 s (bands at 198 k-points) to 2.7 min (bands at 1,253 k-points) on 16 vCPUs, summing to 14 min.", "BoltzTraP2, band interpolation and Boltzmann transport, 4 runs (16 atoms): from 3 s (6 bands, 72 irreducible k-points) to 8 s (7 bands, 1,335 irreducible k-points) on 4 vCPUs (AMD EPYC), summing to 17 s.", "BoltzTraP2, band interpolation and Boltzmann transport (16 atoms, 7 bands, 3,758 irreducible k-points): 31 s on 32 vCPUs (Intel Xeon).", "Together these used 4.0 vCPU-hours."]}}